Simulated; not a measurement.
{"capacitor": "A film of wurtzite GaN (0001), 8 cation planes thick, at the polar bulk's lattice, between Si-ended NiSi₂(111) electrodes", "model": "It's a periodic stack at 0 K, which starts as one domain with abrupt, coherent interfaces, though the search may move their outermost anions. One slab of the electrode joins the film's top to the next image's bottom, which shorts the capacitor. The cell's area is 35.1 Å², each plane has 4 of the film's cations, and the electrodes are strained onto it. Unless a change is named, the film starts stoichiometric, in whole bilayers. Polarisation is counted from the flat, layered form's, so it points to the metal-polar face.", "method": "Plane-wave PAW DFT in VASP 6.6.1 at 520 eV, with 5 irreducible k-points, Gaussian smearing of 0.15 eV and no spin. For each face the learned potential PET-MAD proposed structures, from a basin-hopping search of the registry and the outermost atoms' places, at one orientation of the electrode. Where it found several low ones, they were ranked by three DFT steps each, in a film of 6 cation planes whose middle was held as in the bulk. The whole stack's atoms and its third cell vector were then relaxed in r²SCAN+rVV10, with PET-MAD proposing the steps. Every other method is a single point on that structure. A barrier is the distance from the Fermi level to the film's band edge, extrapolated to its outermost cations along the straight line of the electrostatic potential at its middle's atoms, whose slope is the field. In a polar (001) fluorite that line is fitted with a tail from each face, which falls to 31% a plane, so its field is the one that the middle would have without the faces' distortions. r²SCAN+rVV10's edges are those of a crystal that repeats the film's middle, on a Γ-centred mesh and without spin–orbit coupling. Each other method's edges are those, moved by its difference from r²SCAN+rVV10 in the bulk. r²SCAN+rVV10, PBEsol, LDA and RPBE, whose gaps are too small, are each self-consistent in the whole stack. The values with HSE06's edges keep r²SCAN+rVV10's potential and Fermi level in the stack. The polarisation is the Berry phase of the crystal that repeats the middle, and the displacement field adds the electrons' response to the film's field, by PBEsol's optical permittivity. A layer's offset is null where it lacks a fifth or more of the bulk's anions. A contact is a pair within 1.2 times the sum of its covalent radii, and isn't a bond where anions lie between two metals.", "known_errors": "These ideal interfaces miss our marks against measured ones, which are rough, oxidised and full of defects. Our 52 barriers with HSE06's edges are a mean of 0.6 eV (28%) off, counting three that we couldn't calculate as wholly wrong, and their changes between electrodes 0.47 eV (94%), with 71% of signs right. In GaN the Fermi level always came out too near the valence band, by up to 1.2 eV. In our own tests, HSE06 in the whole stack differed from its edges alone by a mean of 0.15 eV, and by up to 0.7 (25%). An electrode twice as thick moved two stacks' barriers by up to 0.07 eV (3%), and Quantum ESPRESSO matched VASP's PBEsol barriers to a mean of 0.01 eV (under 1%). The barriers' changes on switching also miss our mark. Eight are a mean of 0.7 eV (130%) from measured ones, which is worse than guessing no change. SrRuO₃'s screening length on BaTiO₃ is 2.1 and 3.4 times two measured ones. An electrode twice as thick moved two stacks' changes by 0.05 eV (14 and 10%). Faces of nearly the same energy can have very different barriers, and the search can miss a lower one. Between HfO₂, Hf₀.₅Zr₀.₅O₂ and ZrO₂ on one electrode, beyond the usual shift between those films, 30% of the barriers differed by over 0.25 eV (14% of their mean), and the worst by 2.5 eV, which can reverse the change on switching. So such a difference may come from the face that was found, and not from the film or electrode.", "numerical_checks": "The relaxation took 4 DFT points, and left a largest force of 0.024 eV/Å. A single point with spin ended with no moment over 0.05 µB. A finer k-mesh moves PBEsol's barriers by up to 0.005 eV (0.3% of its gap), and the voltage across the film from 0.978 to 0.973 V (by 1%).", "doubts": ["Some of these results are doubtful; see the notes after them."], "the_film's_bulk": {"lattice": "stress-free", "atoms_in_its_cell": 4, "that_cell's_r²SCAN+rVV10_edges_A": [3.181, 3.181, 5.181], "angles_deg": [90.0, 90.0, 120.0], "gaps_eV": {"r²SCAN+rVV10": 2.32, "PBEsol": 1.91, "LDA": 1.96, "RPBE": 2.01, "TASK": 3.0, "HSE06": 3.25}, "the_polar_phase's_r²SCAN+rVV10_polarisation_across_the_film_uC_per_cm2": 133.9, "its_PBEsol_optical_permittivity": 5.9}, "the_electrodes": {"crystal": "fluorite-type NiSi₂", "face": "Si-ended NiSi₂(111)", "r²SCAN+rVV10_bulk_a_b_c_A": [5.373, 5.373, 5.373], "principal_strains_to_fit_the_film_percent": [-3.3, -3.3], "atomic_planes": 9, "atoms_in_its_first_plane": {"Si": 3}}, "on_switching": {"about": "The downward state is the upward one inverted. Each polarity has its own lowest interfaces, so these include any change in their bonding or registry, which a real electrode may not follow. The effective screening length is ε₀ times the barrier's change over the displacement field's, and is negative where that bonding outweighs the imperfect screening.", "either_electrode": {"electron_barrier_with_the_polarisation_pointing_away_less_towards_it_eV": {"r²SCAN+rVV10": -1.15, "PBEsol": -0.98, "LDA": -0.98, "RPBE": -1.02, "the_methods_agree_in_sign": "yes", "PBEsol_on_a_finer_k-mesh": -0.97}, "r²SCAN+rVV10_effective_screening_length_A": -0.037}}, "polarised_upwards": {"outcome": "It stays polar, with 102% of the bulk's polarisation across its middle.", "between_the_outermost_cation_planes_A": 18.17, "barriers_at_the_bottom_and_top_eV": {"HSE06's edges on r²SCAN+rVV10's line-up": {"for_electrons": [0.17, 1.32], "for_holes": [3.07, 1.92]}, "r²SCAN+rVV10": {"for_electrons": [-0.2, 0.95], "for_holes": [2.51, 1.35]}, "PBEsol": {"for_electrons": [-0.34, 0.64], "for_holes": [2.23, 1.26]}, "LDA": {"for_electrons": [-0.29, 0.68], "for_holes": [2.25, 1.27]}, "RPBE": {"for_electrons": [-0.3, 0.72], "for_holes": [2.29, 1.27]}, "PBEsol_on_a_finer_k-mesh": {"for_electrons": [-0.34, 0.63], "for_holes": [2.23, 1.26]}}, "upward_field_in_the_film_MV_per_cm": {"r²SCAN+rVV10": 6.3, "PBEsol": 5.4, "LDA": 5.4, "RPBE": 5.6}, "r²SCAN+rVV10_in_the_middle": {"upward_polarisation_of_its_structure_at_no_field_uC_per_cm2": 136.5, "upward_displacement_field_uC_per_cm2": 139.8, "strain_across_the_film_percent": 0.0}, "r²SCAN+rVV10_cation_planes_from_the_bottom": {"height_A": [0.0, 2.6, 5.19, 7.78, 10.37, 12.96, 15.55, 18.17], "cations'_offset_above_their_layer's_anions_A": [0.66, 0.65, 0.65, 0.65, 0.65, 0.65, 0.65, 0.69], "that_offset_in_the_bulk_A": [0.64, 0.64, 0.64, 0.64, 0.64, 0.64, 0.64, 0.64], "states_at_the_Fermi_level_per_eV_and_cation": [0.015, 0.0026, 0.00044, 0.00012, 0.00019, 0.00094, 0.0068, 0.043], "cations'_mean_Bader_charge_e": [1.6, 1.61, 1.62, 1.62, 1.62, 1.62, 1.62, 1.31]}, "r²SCAN+rVV10_interfaces": {"bottom": {"outermost_cations_to_the_electrode's_first_plane_A": 2.42, "that_plane's_buckling_A": 0.01, "outermost_non-metals'_heights_beyond_those_cations_A": {"N": [0.61, 0.68, 0.68, 0.68]}, "contacts_from_the_film_to_the_electrode": [{"pair": "N–Si", "per_nm2": 8.6, "shortest_and_mean_A": [1.83, 1.83]}, {"pair": "N–Ni", "per_nm2": 2.9, "shortest_and_mean_A": [2.08, 2.08]}, {"pair": "Ga–Si", "per_nm2": 2.9, "shortest_and_mean_A": [2.79, 2.79]}], "Bader_charge_of_the_electrode's_nearer_half_e_per_nm2": 5.8, "outermost_non-metals'_mean_Bader_charges_e": {"N": -1.73}, "search": "Of 192 structures relaxed on PET-MAD, no other was distinct and low enough to try in DFT."}, "top": {"outermost_cations_to_the_electrode's_first_plane_A": 2.25, "that_plane's_buckling_A": 0.02, "outermost_non-metals'_heights_beyond_those_cations_A": {"N": [-0.72, -0.68, -0.68, -0.67]}, "contacts_from_the_film_to_the_electrode": [{"pair": "Ga–Si", "per_nm2": 8.6, "shortest_and_mean_A": [2.44, 2.44]}, {"pair": "Ga–Ni", "per_nm2": 2.9, "shortest_and_mean_A": [2.69, 2.69]}], "Bader_charge_of_the_electrode's_nearer_half_e_per_nm2": -1.32, "outermost_non-metals'_mean_Bader_charges_e": {"N": -1.58}, "search": "PET-MAD relaxed 192 structures, and DFT tried 2. In J/m² over the chosen one they had 0.00, 0.04 in r²SCAN+rVV10, roughly, and 0.00, 0.21 on PET-MAD."}}, "r²SCAN+rVV10_structure": {"formula": "Ga32N32Si18Ni9", "cell_A": [[6.363, 0.0, 0.0], [-3.181, 5.51, 0.0], [1.103, -1.812, 30.776]], "only_these_atoms_are_printed": "those from 0.7 Å inside the outermost cations' planes to 3.7 Å outside", "atoms_x_y_z_A": "Ni 1.59 2.74 -3.47; Ni 4.77 0.91 -3.45; Ni -1.59 4.58 -2.69; Si 0.84 4.57 -2.42; Si 3.54 2.49 -2.42; Si 0.38 1.19 -2.41; N 0.09 1.69 -0.68; N 3.27 1.98 -0.68; N 1.43 4.58 -0.68; N -1.58 4.59 -0.61; Ga 1.59 2.75 -0.02; Ga 3.13 5.38 0.01; Ga -1.45 2.77 0.01; Ga 3.11 0.11 0.01; N 0.04 0.09 17.49; N 0.07 5.44 17.49; N 4.70 2.74 17.50; Ga 1.68 0.93 18.13; Ga -0.02 3.59 18.14; Ga 3.14 3.74 18.14; Ga 4.78 0.91 18.28; Si 2.69 4.48 20.42; Si 2.54 0.97 20.42; Si -0.41 2.86 20.44; Ni 4.77 0.92 20.97; Ni -1.59 4.61 21.35; Ni 1.62 2.77 21.46"}}, "notes_on_the_results": {"doubts": ["In this stack, in r²SCAN+rVV10 a band edge at a face is within 0.3 eV of the Fermi level or past it, so carriers may spill into the film and screen it more than they would with the true gap."]}, "run_times": ["r²SCAN+rVV10 relaxation of the film's bulk crystal in VASP (4 atoms): 376 s on 32 vCPUs (AMD EPYC).", "r²SCAN+rVV10, PBEsol, LDA, RPBE, TASK band edges of the film's bulk crystal in VASP (4 atoms): 32 s on 32 vCPUs (AMD EPYC).", "HSE06 band edges of the film's bulk crystal in VASP (4 atoms): 191 s on 32 vCPUs (AMD EPYC).", "r²SCAN+rVV10 Berry phases and PBEsol optical permittivity of the film's bulk crystal in VASP (4 atoms): 230 s on 32 vCPUs (AMD EPYC).", "r²SCAN+rVV10 relaxation of an electrode's bulk crystal in VASP (12 atoms): 1,356 s on 16 vCPUs (AMD EPYC).", "search for an interface's structure with the learned potential PET-MAD, 2 runs (59 atoms): 275 to 277 s each on 32 vCPUs (AMD EPYC).", "first relaxation of a capacitor with the learned potential PET-MAD, 3 runs (75 to 91 atoms): 14 to 17 s each on 8 vCPUs (AMD EPYC).", "r²SCAN+rVV10 relaxation of a capacitor in VASP, with steps from PET-MAD, 3 runs (75 to 91 atoms): 1,429 to 1,955 s each on 32 vCPUs (AMD EPYC).", "r²SCAN+rVV10 single point of a capacitor in VASP, with Bader charges by critic2 (91 atoms): 737 s on 32 vCPUs (Intel Xeon).", "PBEsol, LDA, RPBE single points of a capacitor in VASP (91 atoms): 735 s on 32 vCPUs (Intel Xeon).", "PBEsol single point of a capacitor in VASP (91 atoms): 414 s on 32 vCPUs (AMD EPYC).", "r²SCAN+rVV10 single point of a capacitor with spin in VASP (91 atoms): 1,786 s on 32 vCPUs (AMD EPYC).", "single points of a capacitor in VASP, with no result: 1,426 s on 32 vCPUs (AMD EPYC).", "r²SCAN+rVV10 band edges and Berry phase of a crystal that repeats the film's middle in VASP (4 atoms): 33 s on 32 vCPUs (AMD EPYC)."]}